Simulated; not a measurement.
{"formula": "HfAu3", "space_group": "Pmmn", "property": "relaxed structure and ground state", "method": {"name": "r²SCAN+D3", "program": "dft", "in_general": "The crystal is relaxed with density functional theory in a plane-wave PAW code, using r²SCAN+D3, with spin. That is r²SCAN, a meta-GGA functional, with the D3(BJ) correction for dispersion forces. DFT starts from a learned potential's guess (PET-MAD or PET-OMat) where that lies near the starting structure, and from the starting structure too where the guess goes far. A few collinear magnetic orders are tried wherever a moment survives, and the relaxation keeps the starting symmetry unless such an order lowers it. All this is at 0 K, for perfectly ordered crystals, without zero-point energy, spin–orbit coupling or a Hubbard U. D3 adds an attraction between pairs of atoms, whose strength goes by their elements and their numbers of neighbours. It is used with Becke–Johnson damping and without its three-body term. D4 has one, but its pair terms differ too, since they depend on charges and have other fitted numbers. In the binding between layers, chains or molecules, that difference outweighed the triples in about half of 38 crystals that we compared. For some elements the pairs' strength can change abruptly with the number of neighbours, which put steps of up to 75 meV per atom in the energies of their measured crystals as we scaled the cells. Such steps turned up with Cr, Mn, Fe, Co, Ni, Ge, Mo, Tc, Ru, Pd, In, Sn, W, Re, Tl and Pb, though seldom with some of them."}, "structure": {"origin_choice": 2, "cell": {"a": 4.796, "b": 6.031, "c": 4.892}, "sites": [["Hf", "2a", 0.25, 0.25, 0.1606], ["Au", "2b", 0.25, 0.75, 0.1569], ["Au", "4e", 0.25, 0.5022, 0.664]], "relaxed_in": "r²SCAN+D3", "starting_structure": "a calculated one from the Materials Project", "before_relaxation": {"space_group": "Pmmn", "origin_choice": 2, "cell": {"a": 4.835, "b": 6.029, "c": 4.912}, "sites": [["Hf", "2a", 0.25, 0.25, 0.1597], ["Au", "2b", 0.25, 0.75, 0.1541], ["Au", "4e", 0.25, 0.5019, 0.6632]]}}, "values": {"volume_Å3_per_atom": 17.69, "density_g_per_cm3": 18.06, "formation_energy_eV_per_atom": -0.516, "band_gap_eV": 0.0, "magnetic_order": "none"}, "notes_on_the_results": {"notes": ["Relaxed HfAu₃: space group Pmmn, 8 atoms in the primitive cell, 17.69 Å³ per atom, 18.06 g/cm³", "Neighbours: Hf has 12 Au at 2.86 to 3.02 Å [anticuboctahedron]. Au1 has 8 Au (2 at 2.84, 2 at 2.90 and 4 at 2.97 Å) and 4 Hf (2 at 2.86 and 2 at 3.02 Å) [anticuboctahedron]. Au2 has 8 Au at 2.84 to 3.04 Å and 4 Hf (1 at 2.87, 1 at 2.89 and 2 at 2.95 Å) [anticuboctahedron].", "Formation energy: −0.516 eV per atom, from hcp Hf (space group P6_3/mmc) and fcc Au (space group Fm-3m).", "Magnetism: no moments. No lower state came from starting with parallel or opposed spins.", "Band gap (r²SCAN+D3): none, so it is a metal. The density of states at the Fermi level, averaged over about 0.1 eV, is 0.38 per eV per atom."]}, "run_times": {"this_calculation": ["r²SCAN+D3 single point, 9 runs (8 atoms): from 8 s (72 k-points, spin-polarised) to 20 s (240 k-points, spin-polarised, light settings) on 4 vCPUs (AMD EPYC), summing to 1.8 min.", "r²SCAN+D3 single point, 4 runs (16 atoms, spin-polarised, light settings): from 11 s to 50 s (both of those: 120 k-points) on 16 vCPUs, summing to 2.0 min.", "r²SCAN+D3 relaxation, 2 runs (8 atoms): 9 s (560 k-points, 4 steps) and 21 s (240 k-points, 5 steps) on 16 vCPUs.", "r²SCAN+D3 single point with band energies (8 atoms, 336 k-points, bands at 270 k-points): 8 s on 16 vCPUs (AMD EPYC).", "s-dftd3, D3 dispersion energies at several volumes (8 atoms): 1 s on 4 vCPUs (AMD EPYC).", "Together these used 50 vCPU-minutes."]}}